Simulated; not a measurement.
{"formula": "C14H12F2MnO6", "space_group": "P2_1/c", "property": "refractive index and optical absorption", "method": {"name": "r²SCAN+rVV10 by independent particles, moved to HSE06's gap, without excitons, local fields, phonons or spin–orbit coupling", "program": "dft", "known_error": "We have no test on magnets, and in our tests on 54 other crystals with direct gaps over 1.2 eV, it missed the refractive index measured below the gap by 3% on average."}, "notes": ["In a magnet one shift for all transitions is crude, and those within an ion's own shell, which colour many such crystals, are missing. Local fields would lower the index and the absorption most for light polarised perpendicular to its layers. In our tests on four layered semiconductors, that index less the one within the layers was 0.2 to 0.6 too high, so a large birefringence may be half the real one, and a small one many times too small or of the wrong sign.", "The onsets share the error of HSE06's gap. We have no test on such magnets, and in our tests on 44 magnetic insulators of 3d metals HSE06 missed the measured gap by 0.7 eV on average.", "The remaining notes are on the crystal's structure and ground state.", "Without a U, the gap in r²SCAN+rVV10 of a compound with moments on an open d shell can be several times too narrow.", "r²SCAN+rVV10 can choose the wrong magnetic order, or give one to a crystal that really has none."], "values": {"refractive_index_at_long_wavelengths": 1.72, "electronic_permittivity": 2.94, "refractive_index_at_589_nm": 1.75, "refractive_index_at_589_nm_by_polarisation": {"at 22° from c": 1.52, "along b": 1.82, "at 28° from a": 1.9}, "birefringence_at_long_wavelengths": 0.338, "birefringence_at_589_nm": 0.373, "abbe_number": 25, "onset_of_direct_absorption_at_1_per_μm_eV": 3.81, "onset_above_band_gap_eV": 0.1, "onset_of_direct_absorption_at_10_per_μm_eV": 4.08, "direct_absorption_at_589_nm_per_μm": 0, "efficiency_of_an_ideal_solar_cell_0.5_μm_thick_by_direct_absorption_percent": 0.3}, "structure": {"cell": {"a": 14.227, "b": 6.531, "c": 7.251, "beta": 96.27}, "sites": [["Mn", "2a", 0, 0, 0], ["H", "4e", 0.0731, 0.1184, 0.4032], ["H", "4e", 0.0784, 0.1086, 0.6173], ["H", "4e", 0.2286, 0.0778, 0.9271], ["H", "4e", 0.2489, 0.0734, 0.391], ["H", "4e", 0.394, 0.0915, 0.09], ["H", "4e", 0.4122, 0.0597, 0.5631], ["C", "4e", 0.1329, 0.7454, 0.7984], ["C", "4e", 0.2296, 0.7484, 0.3983], ["C", "4e", 0.27, 0.5603, 0.4539], ["C", "4e", 0.2807, 0.5712, 0.9363], ["C", "4e", 0.3608, 0.5513, 0.5445], ["C", "4e", 0.371, 0.5771, 0.0303], ["C", "4e", 0.4087, 0.7336, 0.5813], ["O", "4e", 0.0742, 0.2046, 0.5132], ["O", "4e", 0.0842, 0.5906, 0.2884], ["O", "4e", 0.1022, 0.5775, 0.729], ["F", "4e", 0.4968, 0.7262, 0.6726]], "relaxed_in": "r²SCAN+rVV10", "starting_structure": "a measured one from the Crystallography Open Database"}, "ground_state": {"method": "r²SCAN+rVV10", "program": "dft", "energy_above_hull_meV_per_atom": 206, "magnetic_order": "antiferromagnetic"}, "notes_on_the_results": {"notes": ["Every transition is moved up by 1.55 eV, which makes the least direct gap 3.76 eV, as in HSE06. The band gap in HSE06 is 3.71 eV, and without phonons nothing is absorbed between the two. The calculated cell is nearly 2 copies of a smaller one, whose bands it folds together, so the least direct gap here may be an indirect gap of that smaller cell.", "The transition across r²SCAN+rVV10's least direct gap, at Γ in this cell's folded zone, is forbidden or nearly so: its Kane energy 2|p|²/m is under 0.01 eV. The first transition at that point whose mean Kane energy is 1 eV or more lies 1.82 eV higher.", "Some polarisation reaches 1 per μm at 3.78 eV, and at 3.89 eV all of them do, a spread of 0.11 eV. The first polarisation lies at 32° from c and the last at 45° from c, 77° apart.", "Up to 11 eV, the mean ε₂, smoothed by 0.1 eV, has peaks of 0.99 at 4.1 eV, 4.2 at 6.0 eV, 4.4 at 6.7 eV and 1.1 at 9.0 eV."]}, "run_times": {"this_property": ["HSE06 single point with band energies (70 atoms, 12 k-points, bands at 6 k-points, spin-polarised): 58 s on 32 vCPUs (AMD EPYC).", "r²SCAN+rVV10 single point with independent-particle optics (70 atoms, 60 k-points, 30-point k-mesh for the optics, 308 bands, k·p interpolation between the k-points, spin-polarised): 2.3 min on 16 vCPUs (AMD EPYC).", "r²SCAN+rVV10 single point with independent-particle optics (70 atoms, 60 k-points, 1 k-point for the optics, 100 empty bands, spin-polarised): 2.2 min on 16 vCPUs (AMD EPYC).", "Together these used 1.7 vCPU-hours."]}}